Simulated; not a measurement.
{"formula": "MgC2", "space_group": "P4_2/mnm", "property": "Seebeck coefficient against doping and temperature", "of": {"carriers": "electrons"}, "method": {"name": "Boltzmann equation at a constant relaxation time, on r²SCAN's bands with spin–orbit coupling", "program": "The DFT code and BoltzTraP2 26.3.1"}, "notes": ["BoltzTraP2 interpolated the bands from 225 k-points that symmetry leaves distinct, and misses further points near the edges by about 1 meV.", "Each mass is that of one parabolic band with as many electrons and the same conductivity or Seebeck coefficient.", "The values without an axis are for grains of all orientations side by side.", "While one sign of carrier conducts, the coefficient depends on how the relaxation time changes with energy, and not on its length. The second set of values has scattering in proportion to the density of states, which in doped crystals missed measurements by more, nearly always falling short, and sometimes had the wrong sign.", "The highest power factor is sought among the dopings of 10¹⁷ to 10²¹ per cm³ that give the coefficient the carriers' own sign, and leave the Fermi level within 0.5 eV of the gap.", "Doping only moves the Fermi level in the static crystal's bands, which is crude at 10²¹ per cm³. Phonon drag and polarons are left out, and whether the crystal can be so doped or so heated isn't calculated.", "The remaining notes are on the crystal's structure and ground state.", "The gap in r²SCAN is typically 20 to 30% too narrow, by our tests."], "caution": "Some of these results are doubtful; see the notes after them.", "structure": {"cell": {"a": 3.936, "c": 4.935}, "sites": [["Mg", "2a", 0, 0, 0], ["C", "4f", 0.3882, 0.3882, 0]], "relaxed_in": "r²SCAN", "starting_structure": "a calculated one from the Materials Project"}, "values": {"net_doping_per_cm3": [1e+18, 1e+19, 1e+20, 1e+21], "seebeck_coefficient_microvolt_per_K": {"300 K": [-408, -216, -70, null], "600 K": [-497, -301, -126, null], "900 K": [-550, -353, -168, null]}, "seebeck_coefficient_with_scattering_by_density_of_states_microvolt_per_K": {"300 K": [-359, -174, -47, null], "600 K": [-450, -256, -91, null], "900 K": [-502, -306, -128, null]}, "seebeck_coefficient_by_axis_microvolt_per_K": {"a": {"300 K": [-408, -216, -70, null], "600 K": [-497, -301, -126, null], "900 K": [-550, -353, -168, null]}, "c": {"300 K": [-408, -217, -71, null], "600 K": [-499, -303, -128, null], "900 K": [-552, -355, -170, null]}}, "conductivity_over_relaxation_time_1e18_per_ohm_m_s": {"300 K": [0.064, 0.64, 6.2, null], "600 K": [0.063, 0.63, 6.2, null], "900 K": [0.062, 0.62, 6.1, null]}, "conductivity_over_relaxation_time_by_axis_1e18_per_ohm_m_s": {"a": {"300 K": [0.085, 0.85, 8.3, null], "600 K": [0.084, 0.84, 8.2, null], "900 K": [0.082, 0.82, 8.0, null]}, "c": {"300 K": [0.022, 0.22, 2.2, null], "600 K": [0.022, 0.22, 2.1, null], "900 K": [0.021, 0.21, 2.1, null]}}, "fermi_level_above_the_conduction_band_bottom_eV": {"300 K": [-0.06, 0.01, 0.15, null], "600 K": [-0.17, -0.04, 0.13, null], "900 K": [-0.3, -0.12, 0.11, null]}, "conductivity_mass_in_electron_masses": {"300 K": [0.44, 0.44, 0.45, null], "600 K": [0.45, 0.45, 0.46, null], "900 K": [0.46, 0.46, 0.46, null]}, "seebeck_mass_in_electron_masses": {"300 K": [0.51, 0.51, 0.52, null], "600 K": [0.51, 0.51, 0.52, null], "900 K": [0.52, 0.52, 0.52, null]}, "highest_power_factor_over_relaxation_time_1e10_W_per_m_K2_s": {"300 K": 3.5, "600 K": 9.8, "900 K": 18}, "doping_at_that_power_factor_per_cm3": {"300 K": 3e+19, "600 K": 9e+19, "900 K": 2e+20}, "seebeck_coefficient_at_that_power_factor_microvolt_per_K": {"300 K": -132, "600 K": -134, "900 K": -134}, "gap_of_these_bands_eV": 2.91}, "ground_state": {"method": "r²SCAN", "program": "dft", "energy_above_hull_meV_per_atom": 310, "magnetic_order": "none"}, "notes_on_the_results": {"notes": ["The bands have a gap of 2.91 eV, against a gap of 2.90 eV without spin–orbit coupling.", "Within 0.3 eV of their bottom, the conduction bands have minima at Γ (one valley).", "A null Seebeck coefficient at one doping is where the Fermi level would lie over 0.5 eV beyond the gap, which wasn't calculated."], "on_the_method": {"known_error": "In our only tests with gaps over 1 eV in r²SCAN, on three oxides and TiCoSb, whose gaps reach 2.2 eV, it fell short of all 14 measured coefficients, typically by a third."}}, "run_times": {"this_property": ["r²SCAN+SOC single point with band energies, 2 runs (6 atoms, 108 k-points): 8 s (bands at 46 k-points) and 10 s (bands at 60 k-points) on 4 vCPUs (AMD EPYC).", "r²SCAN+SOC single point with band energies (6 atoms, 108 k-points, bands at 159 k-points): 9 s on 16 vCPUs (AMD EPYC).", "BoltzTraP2, band interpolation and Boltzmann transport (6 atoms, 5 bands, 225 irreducible k-points): 5 s on 4 vCPUs (Intel Xeon).", "BoltzTraP2, band interpolation and search for valleys (6 atoms, 5 bands, 225 irreducible k-points): 3 s on 4 vCPUs (Intel Xeon).", "Together these used 4.1 vCPU-minutes."]}}